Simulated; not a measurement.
{"formula": "Sr0.333Ca2.667SiO", "space_group": "Pnma", "property": "random alloy", "of": {"alloy": "(Sr1-xCax)3SiO", "x": 0.889}, "method": {"name": "r²SCAN+rVV10 on a special quasirandom cell of 120 atoms, at 0 K and without the entropy of mixing; the gap is HSE06's without spin–orbit coupling, self-consistent on one k-point, plus what a dense mesh adds in the end members, and with degenerate band edges averaged", "program": "The DFT code, and icet 4.0 for the arrangement", "known_error": "In our tests on 27 semiconductors to which it gave under 1 eV, HSE06 missed the measured gap by 0.2 eV on average."}, "notes": ["The distances are means over each shared site's 2 nearest atoms in the structure that is given, and leave out any bond that the cell has formed since.", "Sr is spread evenly over 2 kinds of site, though real atoms may prefer one."], "caution": "Some of these results are doubtful; see the notes after them.", "values": {"band_gap_eV": 0.56, "band_gap_with_spin_orbit_eV": 0.56, "gap_type": "direct", "valence_top_at": "Γ", "conduction_bottom_at": "Γ", "bowing_at_this_x_eV": null, "end_members_gaps_in_this_structure_eV": {"Sr3SiO": 0.7, "Ca3SiO": 0.57}, "mixing_energy_meV_per_atom": 10.0, "interaction_parameter_eV_per_shared_site": 0.169, "formation_energy_eV_per_atom": -1.648, "density_g_per_cm3": 2.84, "volume_Å3_per_atom": 21.08, "volume_above_vegards_law_percent": 0.1, "mean_lengths_of_the_given_structures_bonds_Å": {"Sr–O": 2.46, "Ca–O": 2.36}}, "structure": {"cell": {"a": 6.68, "b": 9.448, "c": 6.679}, "sites": [[{"Sr": 0.111, "Ca": 0.889}, "4c", 0.0002, 0.25, 0.023], [{"Sr": 0.111, "Ca": 0.889}, "8d", 0.2478, 0.0116, 0.7477], ["Si", "4c", 0.5001, 0.25, -0.0003], ["O", "4a", 0, 0, 0]], "relaxed_in": "r²SCAN+rVV10", "starting_structure": "one between the relaxed Sr3SiO and Ca3SiO, both begun in the structure of Sr3SiO, which is a measured one from the Crystallography Open Database"}, "ground_state": {"method": "r²SCAN+rVV10", "program": "dft", "energy_above_hull_meV_per_atom": 17}, "notes_on_the_results": {"notes": ["The cell didn't keep the structure that is given, since the atoms of one kind of site moved 0.18 Å together, so its values are those of a distorted form.", "The bowing has no value, since the cell left the end members' symmetry. Taken as they stand, the gaps would give 0.27 eV.", "Among measured and predicted phases the hull is of Ca3SiO (Imma), SrCaSi (Pnma) and CaO (Fm-3m), and lies 7 meV per atom below the end members in this structure, from which the mixing energy is taken.", "The structure is the supercell's average, in Sr3SiO's symmetry, and the atoms lie up to 0.28 Å from its sites. A learned potential took the relaxation's first steps, and DFT finished it.", "The formation energy is relative to fcc Sr (ferromagnetic in r²SCAN+rVV10, unlike the real metal; the moments lower that metal by about 8 meV per Sr atom), fcc Ca, diamond Si and O₂ molecules."]}, "run_times": {"this_property": ["r²SCAN+rVV10 single point (20 atoms, 24 k-points, spin-polarised): 26 s on 4 vCPUs (AMD EPYC).", "r²SCAN+rVV10 single point (20 atoms, 72 k-points): 9 s on 16 vCPUs (AMD EPYC).", "r²SCAN+rVV10 relaxation (20 atoms, 36 k-points, 5 steps): 12 s on 16 vCPUs (AMD EPYC).", "r²SCAN+rVV10 single point with band energies, 2 runs (20 atoms, 54 k-points): 6 s (bands at 5 k-points) and 16 s (bands at 74 k-points) on 16 vCPUs (AMD EPYC).", "The learned potential PET-MAD, first guess at the structure, which DFT may not use (20 atoms): 12 s on 4 vCPUs (AMD EPYC).", "r²SCAN+rVV10 single point, 4 runs (20 atoms): from 17 s (36 k-points, light settings) to 45 s (24 k-points, spin-polarised) on 4 vCPUs (Intel Xeon), summing to 2.1 min.", "r²SCAN+rVV10 single point (20 atoms, 36 k-points, spin-polarised, light settings): 13 s on 16 vCPUs (Intel Xeon).", "r²SCAN+rVV10 relaxation, 4 runs: from 15 s (20 atoms, 96 k-points, 2 steps) to 3.5 min (120 atoms, 2×2×2 k-mesh, 5 steps) on 16 vCPUs (Intel Xeon), summing to 4.3 min.", "r²SCAN+rVV10 single point with band energies, 4 runs: from 11 s (20 atoms, 72 k-points, bands at 90 k-points) to 38 s (120 atoms, 1 k-point, bands at 1 k-point) on 16 vCPUs, summing to 75 s.", "r²SCAN+rVV10 single point with band energies, 2 runs (20 atoms, 6 k-points, bands at 1 k-point): 12 to 13 s each on 4 vCPUs (Intel Xeon).", "The learned potential PET-MAD, relaxations of the shaken end members, with the choice of their supercell (120 atoms): 54 s on 4 vCPUs (AMD EPYC).", "HSE06 single point with band energies (20 atoms, 32 k-points, bands at 1 k-point): 41 s on 32 vCPUs (Intel Xeon).", "HSE06 single point with band energies, 3 runs (20 atoms, bands at 1 k-point): from 22 s to 42 s (both of those: 6 k-points) on 16 vCPUs (Intel Xeon), summing to 94 s.", "icet and the learned potential PET-MAD, search for a special quasirandom structure, and its relaxation to start DFT from (120 atoms): 85 s on 4 vCPUs (AMD EPYC).", "r²SCAN+rVV10+SOC single point with band energies, 2 runs (20 atoms, 6 k-points, bands at 1 k-point): 12 to 14 s each on 16 vCPUs (Intel Xeon).", "HSE06 single point with unfolded bands (120 atoms, 1 k-point, bands at 1 k-point): 26 min on 32 vCPUs (Intel Xeon).", "Together these used 17 vCPU-hours.", "Its runs, timed or not, include those on its pure end members."]}}